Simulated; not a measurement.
{"formula": "HfSiO4", "space_group": "I4_1/amd", "property": "point defect", "of": {"defect": "Si vacancy"}, "method": {"name": "r²SCAN supercell at one k-point, searched from several starting structures in PBEsol, corrected for its size, and set against HSE06's band edges", "program": "VASP 6.6.1, with our DFT code for the band edges and the permittivity, and pydefect 0.10.1 for the correction", "known_error": "This sort of defect wasn't checked systematically, but donors' levels deeper than 0.1 eV were 0.4 eV from measured ones on average, and anion vacancies' 0.6 eV; formation energies were 0.5 eV off for Schottky and Frenkel pairs, nearly all in halides, and a like calculation of neutral oxygen vacancies was 0.8 eV off."}, "notes": ["The remaining notes are on the crystal's structure and ground state.", "The gap in r²SCAN is typically 20 to 30% too narrow, by our tests."], "caution": "Some of these results are doubtful; see the notes after them.", "structure": {"origin_choice": 2, "cell": {"a": 6.582, "c": 5.971}, "sites": [["Hf", "4a", 0, 0.75, 0.125], ["Si", "4b", 0, 0.25, 0.375], ["O", "16h", 0, 0.0654, 0.1949]], "relaxed_in": "r²SCAN", "starting_structure": "a measured one from the Crystallography Open Database"}, "values": {"stable_charges": null, "transition_levels": null, "formation_energy_with_fermi_level_at_valence_band_top_eV": null, "formation_energy_with_fermi_level_in_mid_gap_eV": null}, "ground_state": {"method": "r²SCAN", "program": "our DFT code", "energy_above_hull_meV_per_atom": 0, "magnetic_order": "none"}, "notes_on_the_results": {"notes": ["Charges from +2 to −4 were calculated, in a supercell of 96 atoms whose images lie 11.1 Å apart. There, at one mean-value k-point, away from Γ, VASP relaxed 54 defect structures with PBEsol, and then, with r²SCAN, the best at each charge that the defect held. A relaxation stops, often at its first step in the second functional, once it is predicted to gain under 4 meV more in the first or 8 meV in the second, and that gain is counted. One that runs out of steps may have up to 50 meV left. The size correction (after Kumagai and Oba) uses a static permittivity of 11.6.", "The band edges are HSE06's, by our DFT code, 7.2 eV apart. Aligned by the mean electrostatic potential, HSE06's valence-band top lies 0.81 eV below r²SCAN's, and its conduction-band bottom 0.50 eV above r²SCAN's, whose gap is 5.94 eV with the supercell's settings. These values leave out spin–orbit coupling, which hardly changes the ground state's gap. Unless it is said below, a deep level stays put while those edges move, so its depth changes by that edge's shift.", "The defect's levels aren't settled, since at a charge of −2 a run didn't finish or didn't settle.", "The study goes on without counting those runs of the defect, so none of the numbers below is settled. As the Fermi level rises through the gap, the defect's charge goes from +2 to +1, then 0, then −1, then −3, then −4. (+2/+1) lies 1.04 eV above the valence-band top and 6.20 eV below the conduction-band bottom. (+1/0) lies 1.89 eV above the valence-band top and 5.35 eV below the conduction-band bottom. (0/−1) lies 2.56 eV above the valence-band top and 4.68 eV below the conduction-band bottom. (−1/−3) lies 2.69 eV above the valence-band top and 4.55 eV below the conduction-band bottom. It takes more than one electron at once (negative U), and there the charge −2 lies 0.35 eV higher. (−3/−4) lies 2.82 eV above the valence-band top and 4.42 eV below the conduction-band bottom: its hole traps itself on a single O (one with 2 Hf neighbours). That comes from the closed shell's own orbital, counted from the band edge, which avoids the self-interaction that spreads such a carrier. This level moves with that edge, so HSE06's shift is no part of its depth.", "At a charge of −4, one Si atom nearby moves 1.8 Å, to lie between two empty sites, and then has 6 O at 1.81 Å. At a charge of −1, with one unpaired electron and 66% of the atoms' spin on one O, one O atom nearby moves 1.4 Å, and then has 1 O at 1.35 Å. At a charge of 0, one O atom nearby moves 1.6 Å, into the empty site, and then has 2 O at 1.41 to 1.52 Å. At a charge of +1, with one unpaired electron and 81% of the atoms' spin on two O, one O atom nearby moves 1.5 Å, into the empty site, and then has 2 O at 1.43 Å. At a charge of +2, one O atom nearby moves 1.7 Å, into the empty site, and then has 3 O at 1.44 to 1.50 Å. At a charge of −3 the defect has the trapped hole. 73% of its orbital is on one O, with 10% on another O nearby. The first O's 2 bonds to Hf, of 1.92 to 1.96 Å, lengthen by 0.13 Å.", "Formation energy, not settled: 2.94 eV with the Fermi level in mid-gap (3.74 eV at the valence-band top and −11.54 eV at the conduction-band bottom), under the conditions of growth that favour the defect most, with a chemical potential, counted from the element at 0 K, of −7.10 eV for Si, in equilibrium with O₂ gas at 1000 K and 1 bar and solid HfO₂ from the Materials Project. Under the conditions that favour it least, it costs 7.10 eV more. Where the energy is below zero, the defect would form until it had moved the Fermi level.", "At a charge of −1 the defect can capture an electron from the conduction-band bottom, which frees 4.20 eV. Its luminescence isn't settled, since its levels aren't, so these numbers are only for information. The atoms then move, by 9.6 amu^½ Å in mass-weighted distance, and give 3.81 eV to phonons, so the emission peaks at 0.40 eV. Of that relaxation, 0.26 eV is the correction for the cell's size, mostly for the ions' polarisation beyond it. The motion and its forces are only those within the cell. By the forces that set off that motion, the phonons' mean energy is 26 meV, and so the Huang–Rhys factor is 147. That makes the band 0.74 eV wide at half its height in the cold, and 1.09 eV at 300 K. The two states' parabolas cross 0.01 eV up, which is the classical barrier to capture without light. Any error in HSE06's gap passes into these energies. This capture is at the level (−1/−2), 3.04 eV above the valence-band top and 4.20 eV below the conduction-band bottom. That isn't among the levels above, since the state at a charge of −2 misses being stable by 0.35 eV where it comes nearest. In that state, with two unpaired electrons and 78% of the atoms' spin on two O, its 4 nearest O (at first 1.62 Å away) move about 0.15 Å outwards.", "At a charge of +2 and −2 at least one starting structure didn't settle, or rearranged the whole cell, and is left out. At a charge of −2 or above, the vacancy's holes can bond the anions around it in many ways. So further starting structures brought those anions together, or moved one towards the empty site. The most promising new structures, if any, were also relaxed in r²SCAN, and count where it finds them clearly lower. A still lower one isn't ruled out.", "Each charge's spin was chosen at a k-point that splits degenerate levels, and in PBEsol unless another came close there, so a higher one may be the true one. At a charge of +2 it has in effect become O on Si's site beside a vacancy of O. No barrier to that change was calculated, so a plain vacancy may persist, with other levels. Only the nearest neighbours are listed, so longer bonds may be left out."]}, "run_times": {"this_property": ["Our DFT code, r²SCAN single point (12 atoms, 4×4×4 k-mesh): 4 s on 4 vCPUs (AMD EPYC 9R45).", "Our DFT code, HSE06 single point with band energies (12 atoms, 45 k-points, bands at 6 k-points): 41 s on 16 vCPUs (AMD EPYC).", "Our DFT code, r²SCAN single point with band energies (12 atoms, 192 k-points, bands at 4 k-points): 10 s on 4 vCPUs (AMD EPYC).", "Our DFT code, r²SCAN DFPT Γ-point phonons, permittivity and Born charges with their ground state (12 atoms, 4×4×4 k-mesh, further k-points of its own for the field's response): 31 s on 4 vCPUs (AMD EPYC 9R45).", "pydefect, finite-size charge corrections, 54 runs: 2 to 4 s each on 4 vCPUs, summing to 2.3 min.", "Its runs, timed or not, include those on the perfect crystal, and any on an element, but not those behind its hull of competing phases."]}}